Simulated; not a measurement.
{"formula": "CuAu4Zn5", "space_group": "P4/mmm", "property": "optical response and colour of a metal", "method": {"name": "r²SCAN", "program": "dft", "known_error": "In our tests on 21 metals, its reflectance near 633 nm missed the measured one by 4 percentage points in the median, but by 19 to 28 in copper, TiN and AuAl₂, and in an earlier test by 38 in VN."}, "notes": ["The spectrum is that of independent particles, without local fields or spin–orbit coupling. The free electrons' damping isn't calculated, but taken as 0.1 eV. The transitions between bands are smeared by 0.1 eV, and their lifetimes, which would smooth peaks and dips, are left out.", "A reflectance is a flat surface's at normal incidence, and the colour is that of its mirror reflection in daylight. They and ε are means over polarisations. The film is free-standing and has that mean ε, and the sunlight is AM1.5G. The sphere is far smaller than the wavelength, and a value for a range is a mean over photon energy. The dip is the lowest clear local minimum from 390 to 750 nm, and its place is only rough.", "r²SCAN puts the filled d bands of Au too high, so any transitions from them begin too low, in a true metal by some tenths of an eV.", "The lowest plasmon is taken as the first energy at which ε₁ rises through zero with an ε₂ under 2, or under 5 if that zero is sharp. The strongest peak of energy loss can lie far higher. Over 8 eV ε₁ often grazes zero, so the plasmon can be many eV wide, and another zero could have counted. Its energy hasn't been tested against measurement."], "structure": {"cell": {"a": 3.138, "c": 15.232}, "sites": [["Cu", "1a", 0, 0, 0], ["Au", "2g", 0, 0, 0.1881], ["Au", "2g", 0, 0, 0.3961], ["Zn", "1d", 0.5, 0.5, 0.5], ["Zn", "2h", 0.5, 0.5, 0.0861], ["Zn", "2h", 0.5, 0.5, 0.2927]], "relaxed_in": "r²SCAN", "starting_structure": "a calculated one from the Alexandria database"}, "values": {"unscreened_plasma_energy_of_free_electrons_eV": 8.52, "least_unscreened_plasma_energy_over_polarisations_eV": 8.01, "polarisation_of_plasmon_and_onset": "none, as they are those of the mean ε", "lowest_plasmon_eV": 11.79, "interband_onset_eV": null, "reflectance_percent": {"450 nm": 62, "550 nm": 63, "633 nm": 75, "650 nm": 79}, "permittivity_at_633_nm": {"ε1": -12, "ε2": 8.4}, "dip_in_reflectance": {"wavelength_nm": 420, "reflectance_percent": 62}, "interband_ε2": {"0.5 eV": 83, "0.75 eV": 33, "1 eV": 13, "1.25 eV": 7.3, "1.5 eV": 5.3, "2 eV": 8.1, "3 eV": 11, "5 eV": 3.8}, "plasmonic_quality_−ε1/ε2_at_633_nm": 1.4, "colour_CIELAB": {"L*": 84, "a*": 4, "b*": 2, "C*": 5}, "sunlight_absorbed_by_an_opaque_piece_percent": 19, "daylight_through_a_10_nm_film_percent": 31, "width_of_hyperbolic_range_eV": 0.0, "absorption_of_a_small_sphere_in_water_um2_per_um3": {"400 to 700 nm": 18, "700 to 1350 nm": 1.2}, "mean_interband_ε2_from_800_to_2500_nm": 23}, "ground_state": {"method": "r²SCAN", "program": "dft", "energy_above_hull_meV_per_atom": 15, "magnetic_order": "none"}, "notes_on_the_results": {"notes": ["The free electrons' plasma energy is 8.52 eV (8.8 across c and 8.0 along c). The mean ε₁ first rises through zero at 7.13 eV, but with an ε₂ of 3.2 that is too damped to count as a plasmon. With such a loss a zero counts only if its width is under a fifth of its energy, and this one's width is more than that energy. The lowest zero that is sharp, or has little loss, is the plasmon at 11.79 eV.", "Up to 8 eV, the mean ε₂ of the transitions between bands has a local peak of 12 at 2.4 eV. It is already over 1 at 0.3 eV, the lowest energy that is looked at, so no onset is given. A clear window, in which it stays under 1 just above the plasmon, is looked for only where the plasmon lies under 5 eV.", "At 633 nm, depending on the polarisation, it reflects 74% across c and 77% along c, a contrast of 4 points by the unrounded values.", "The absorption of a small sphere of it in water has no strong, clear peak between 0.5 and 5 eV, but rises to 120 μm² per μm³ by 5 eV. The sphere's plasmon needs ε₁ near −3.5 and a small ε₂."]}, "run_times": {"this_property": ["r²SCAN single point with independent-particle optics (10 atoms, 392 k-points, 126 bands, k·p interpolation between the k-points): 98 s on 4 vCPUs (AMD EPYC)."]}}